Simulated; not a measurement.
{"formula": "Ho", "space_group": "P6_3/mmc", "property": "relaxed structure and ground state", "method": {"name": "PBE", "program": "our DFT code", "in_general": "The crystal is relaxed with density functional theory in our DFT code, a plane-wave PAW code, using PBE, a GGA functional, with spin. DFT starts from a learned potential's guess (PET-MAD or PET-OMat) where that lies near the starting structure, and from the starting structure too where the guess goes far. A few collinear magnetic orders are tried wherever a moment survives, and the relaxation keeps the starting symmetry unless such an order lowers it. All this is at 0 K, for perfectly ordered crystals, without zero-point energy, spin–orbit coupling, a Hubbard U or long-range dispersion forces.", "caveats": ["Holding 4f in the core can leave false steps in formation energy against La and Lu, which keep it in the valence. We haven't measured them in PBE. A frozen 4f shell overstates the lanthanides' contraction. In our r²SCAN tests against measured cells, insulators' volumes were typically 2% too large with Pr or Nd and 1 to 2% too small with Dy to Tm, against 0.5% too large with Y, La or Lu.", "Our PAW files hold the 4f electrons of Ho in the core, as those of a trivalent ion, so its 4f moments and levels are left out unless a method treats that shell by name."]}, "notes": ["Ho is calculated as trivalent, with its 4f electrons held in the core, so their moment and levels are left out. Its PAW file is pslibrary's, regenerated by Quantum ESPRESSO 7.5's atomic code with an added f projector that was set by agreement with VASP.", "Holding 4f in the core can leave false steps in formation energy against La and Lu, which keep it in the valence. We haven't measured them in PBE. A frozen 4f shell overstates the lanthanides' contraction. In our r²SCAN tests against measured cells, insulators' volumes were typically 2% too large with Pr or Nd and 1 to 2% too small with Dy to Tm, against 0.5% too large with Y, La or Lu."], "values": {"volume_Å3_per_atom": 31.42, "density_g_per_cm3": 8.72, "formation_energy_eV_per_atom": 0.0, "band_gap_eV": 0.0, "magnetic_order_without_4f_moments": "none"}, "structure": {"cell": {"a": 3.602, "c": 5.591}, "sites": [["Ho", "2c", "1/3", "2/3", 0.25]], "relaxed_in": "PBE", "starting_structure": "a measured one from the Crystallography Open Database", "before_relaxation": {"space_group": "P6_3/mmc", "cell": {"a": 3.577, "c": 5.616}, "sites": [["Ho", "2c", "1/3", "2/3", 0.25]]}}, "measured": ["Measured at an unlisted temperature: a = 3.577 Å and c = 5.616 Å (Spedding et al., Acta Crystallographica, 1956; COD 9010994). The relaxed volume is 0.9% larger."], "notes_on_the_results": {"notes": ["Relaxed Ho: space group P6_3/mmc, 2 atoms in the primitive cell, 31.42 Å³ per atom, 8.72 g/cm³", "Neighbours: Ho has 12 Ho (6 at 3.48 and 6 at 3.60 Å) [anticuboctahedron].", "Formation energy: 0.000 eV per atom, from hcp Ho (space group P6_3/mmc).", "Magnetism: no moments. No lower state came from starting with parallel or opposed spins. Ho's 4f moment is left out, since its 4f electrons are held in the core.", "Band gap (PBE): none, so it is a metal. The density of states at the Fermi level, averaged over about 0.1 eV, is 1.75 per eV per atom."]}, "run_times": {"this_calculation": ["Our DFT code, PBE single point, 6 runs: from 3 s (2 atoms, 1,152 k-points, light settings) to 14 s (4 atoms, 576 k-points, spin-polarised, light settings) on 4 vCPUs, summing to 54 s.", "Our DFT code, PBE relaxation, 2 runs (2 atoms): 7 s (1,764 k-points, 6 steps) and 9 s (3,888 k-points, 4 steps) on 4 vCPUs (AMD EPYC).", "Our DFT code, PBE single point with band energies (2 atoms, 847 k-points, bands at 259 k-points): 4 s on 4 vCPUs (Intel Xeon).", "Together these used 4.9 vCPU-minutes."]}}